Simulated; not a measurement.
{"formula": "CaLa2Au2", "space_group": "P4/mbm", "property": "relaxed structure and formation energy", "method": {"name": "r²SCAN", "program": "our DFT code", "known_error": "On alloys and other crystals with few anions or none in our tests, it missed measured formation enthalpies by 0.05 eV per atom and volumes by 1.5% on average. Its competing phases and elements may have used any of our builds. Put on one zero, their energies agreed within 0.13 meV per atom in nine of ten, but about one magnetic run in fifty ended in another state."}, "notes": ["A learned potential took the relaxation's first steps, and DFT finished it. No distortion of lower symmetry was looked for, except any that an order of spins or orbitals brings, so the crystal may be unstable against one.", "The values with spin–orbit coupling rest on a further run, with no atom moved. All the others leave it out. In our tests on six compounds, our DFT code and VASP differed by 0.01 eV per atom on average in the coupling's effect on the formation energy.", "The hull is built from a list of measured and predicted phases of these elements, in the same method. Most of those were relaxed by a learned potential and then loosely by DFT, which in a few left the potential's cell as it was.", "In our tests the cohesive energies of 22 transition metals missed by 0.4 eV per atom on average, and a compound carries its elements' errors in proportion.", "The states at the Fermi level are averaged over about 0.1 eV.", "The formation energy is relative to fcc Ca, double hcp La and fcc Au.", "Our list of phases has no other structure of this formula, so none was compared."], "caution": "Some of these results are doubtful; see the notes after them.", "structure": {"cell": {"a": 8.48, "c": 4.03}, "sites": [["Ca", "2a", 0, 0, 0], ["La", "4h", 0.1603, 0.6603, 0.5], ["Au", "4g", 0.3645, 0.8645, 0]], "relaxed_in": "r²SCAN", "before_relaxation": {"source": "a calculated one from the Open Quantum Materials Database", "space_group": "P4/mbm", "cell": {"a": 8.471, "c": 4.028}, "sites": [["Ca", "2a", 0, 0, 0], ["La", "4h", 0.1603, 0.6603, 0.5], ["Au", "4g", 0.3647, 0.8647, 0]]}}, "values": {"formation_energy_eV_per_atom": -0.738, "energy_above_hull_meV_per_atom": 6, "cohesive_energy_eV_per_atom": 4.1, "band_gap_eV": 0.0, "states_at_fermi_level_per_eV_per_atom": 1.21, "unenhanced_sommerfeld_coefficient_mJ_per_K2_per_mol_of_atoms": 2.84, "density_g_per_cm3": 8.16, "volume_Å3_per_atom": 28.98, "magnetic_order": "none", "formation_energy_with_spin_orbit_eV_per_atom": -0.763, "band_gap_with_spin_orbit_eV": 0.0, "states_at_fermi_level_with_spin_orbit_per_eV_per_atom": 1.2, "dimensions_of_bonding": 3, "is_polar": false, "nearest_neighbours_Å": {"La–Au": 3.17, "Ca–Au": 3.3}, "neighbours": {"Ca": "4 Au at 3.30 Å, 8 La at 3.77 Å and 2 Ca at 4.03 Å", "La": "6 Au (2 at 3.17 and 4 at 3.22 Å), 4 Ca at 3.77 Å and 3 La (1 at 3.84 and 2 at 4.03 Å)", "Au": "6 La (2 at 3.17 and 4 at 3.22 Å), 1 Au at 3.25 Å and 2 Ca at 3.30 Å"}, "lowest_mixture_of_other_formulas": [{"formula": "LaAu", "space_group": "Cmcm", "share_of_atoms": 0.48, "formation_energy_eV_per_atom": -0.9, "structure_is_from": "the Materials Project"}, {"formula": "Ca5Au2", "space_group": "C2/c", "share_of_atoms": 0.28, "formation_energy_eV_per_atom": -0.573, "structure_is_from": "the Materials Project"}, {"formula": "La2Au", "space_group": "Pnma", "share_of_atoms": 0.24, "formation_energy_eV_per_atom": -0.632, "structure_is_from": "the Materials Project"}], "energy_above_that_mixture_meV_per_atom": 6}, "notes_on_the_results": {"notes": ["In a separate calculation of its elastic constants at 0 K, a strain lowered the structure's energy, so it came out mechanically unstable. These values are for it undistorted.", "Weak moments appear on a coarse mesh of k-points, but not on the finest."]}, "run_times": {"relaxation_and_ground_state": ["The learned potential PET-MAD, first guess at the structure, which DFT may not use (10 atoms): 16 s on 4 vCPUs (AMD EPYC).", "Our DFT code, r²SCAN single point, 7 runs (10 atoms): from 14 s (108 k-points, light settings) to 81 s (108 k-points, spin-polarised, light settings) on 4 vCPUs (AMD EPYC), summing to 3.9 min.", "Our DFT code, r²SCAN single point, 5 runs (spin-polarised): from 19 s (20 atoms, 54 k-points, light settings) to 32 s (10 atoms, 300 k-points) on 16 vCPUs (AMD EPYC), summing to 2.3 min.", "Our DFT code, r²SCAN relaxation, 2 runs (10 atoms, 160 k-points, spin-polarised, 5 steps): 37 to 41 s each on 16 vCPUs (AMD EPYC).", "Our DFT code, r²SCAN single point with band energies (10 atoms, 160 k-points, bands at 103 k-points): 15 s on 16 vCPUs (AMD EPYC).", "Our DFT code, r²SCAN single point with density of states (10 atoms, 64 k-points, 512-point k-mesh for the density of states): 23 s on 4 vCPUs (AMD EPYC).", "Our DFT code, r²SCAN+SOC single point with density of states (10 atoms, 64 k-points, 512-point k-mesh for the density of states): 33 s on 16 vCPUs (AMD EPYC).", "Together these used 89 vCPU-minutes."]}}